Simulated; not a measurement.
{"formula": "Mo2BC", "space_group": "Cmcm", "property": "the elastic constants, and the bulk, shear and Young's moduli", "method": {"name": "small strains, starting from the crystal as relaxed in revPBE+D3", "program": "our DFT code", "run_in": "revPBE+D3", "as_run": ["Our DFT code strained the relaxed crystal, in revPBE+D3."], "in_general": "The cell is strained slightly along each independent direction, its atoms are relaxed, and the elastic constants are read from the stresses, in the ground state's own method and magnetic order. The moduli are Hill's means for a dense polycrystal at 0 K. They say how a perfect crystal gives at first, and nothing of when it yields or breaks. Our DFT code, VASP or ABINIT gives the forces and stresses, and our own scripts fit the constants to them. Outside our DFT code they also relax the atoms, and they correct VASP's stress for its cutoff."}, "notes": ["Our DFT code strained the relaxed crystal, in revPBE+D3."], "structure": {"cell": {"a": 3.067, "b": 17.254, "c": 3.033}, "sites": [["Mo", "4c", 0, 0.072, 0.25], ["Mo", "4c", 0, 0.3154, 0.25], ["B", "4c", 0, 0.4714, 0.25], ["C", "4c", 0, 0.1918, 0.25]], "relaxed_in": "revPBE+D3", "starting_structure": "a calculated one from the Materials Project"}, "values": {"bulk_modulus_in_GPa": 344, "shear_modulus_in_GPa": 210, "Young's_modulus_in_GPa": 523}, "notes_on_the_results": {"notes": ["Elastic constants in GPa (atoms relaxed under strains of about 2%, x along a and y in the plane of a and b): C₁₁ = 573, C₁₂ = 213, C₁₃ = 238, C₂₂ = 615, C₂₃ = 200, C₃₃ = 609, C₄₄ = 190, C₅₅ = 301, C₆₆ = 195.", "A polycrystal, by Hill's mean: bulk modulus 344 GPa, shear modulus 210 GPa, Young's modulus 523 GPa, Poisson's ratio 0.25."]}, "run_times": {"this_calculation": ["Our DFT code, revPBE+D3 relaxation in a fixed cell for the elastic constants, 6 runs (8 atoms, 22×22×22 k-mesh, 5 steps): 70 s to 4.7 min each on 16 vCPUs, summing to 15 min."]}}